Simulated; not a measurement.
{"formula": "YNi6Si6", "space_group": "P-4b2", "property": "surface energy and work function", "of": {"face": "(1 0 0)", "terminations": ["2 Y, with Ni at 0.44 Å beneath it as cut", "Ni, with Si at 0.09 Å, Si at 0.40 Å, Ni at 0.52 Å and NiSi at 0.61 Å beneath it as cut"]}, "method": {"name": "r²SCAN on a slab", "program": "dft", "known_error": "In our r²SCAN tests, work functions were 0.2 eV too low on average and up to 0.7 (37 faces of 16 crystals), and five elements' mean surface energies within 21% of measurement; compounds' are untested."}, "notes": ["The slab has no spin, so any moment that Ni would take up at the face is left out.", "The surface stress is rough: in our test on one face of a metal, it went from 0.8 to 1.9 N/m with the mesh and the thickness.", "The cut breaks 18.8 Ni–Si (2.26 to 2.39 Å), 14.1 Y–Ni (3.07 to 3.26 Å), 14.1 Y–Si (3.04 to 3.30 Å), 5.9 Ni–Ni (2.57 to 2.82 Å) and 4.7 Si–Si (2.47 to 2.59 Å) bonds per nm², for the two new faces together.", "The slab's two sides differ, so its energy and stress are their means, and any pair of numbers is in the order of the terminations.", "The slab is bare and stoichiometric. A learned potential (PET-OMat) chose its cut and starting positions, from which r²SCAN relaxed it, with its middle held. A reconstruction may have been missed, and no other thickness was tried."], "caution": "The crystal's structure or ground state is in some doubt; see the notes after the results.", "structure": {"cell": {"a": 7.674, "c": 11.092}, "sites": [["Y", "2c", 0, 0.5, 0], ["Y", "2d", 0, 0.5, 0.5], ["Ni", "8i", 0.0571, 0.3107, 0.249], ["Ni", "8i", 0.1246, 0.8647, 0.9266], ["Ni", "8i", 0.158, 0.1773, 0.6237], ["Si", "8i", 0.0694, 0.7119, 0.7491], ["Si", "8i", 0.1093, 0.1372, 0.4209], ["Si", "8i", 0.1573, 0.8313, 0.1311]], "relaxed_in": "r²SCAN", "starting_structure": "a calculated one from the Materials Cloud three-dimensional crystals database, as copied in the data set Massive Atomic Diversity", "slab": {"atoms": 104, "thickness_A": 15.3, "surface_cell": {"a": 7.67, "b": 11.09, "gamma": 90.0}}}, "values": {"mean_surface_energy_J_per_m2": 1.8, "work_function_eV": [3.45, 4.88], "mean_tensile_surface_stress_averaged_over_directions_N_per_m": 2.1, "outer_atoms_move_out_from_slab_middle_A": [{"Y": -0.31}, {"Ni": -0.2}]}, "ground_state": {"method": "r²SCAN", "program": "dft", "energy_above_hull_meV_per_atom": 0, "magnetic_order": "none"}, "notes_on_the_results": {"notes": ["Another cut of this face gives 1.78 J/m², as the mean of its two sides.", "The remaining notes are on the crystal's structure and ground state.", "Learned potentials relaxed some other structures of this formula and put them higher, and DFT didn't calculate them, so one may still be lower."]}, "run_times": {"this_property": ["The learned potential PET-OMat, first guess at the structure, which DFT may not use (52 atoms): 11 s on 4 vCPUs (AMD EPYC).", "The learned potential PET-OMat, screening and relaxations of candidate slabs, 4 runs: from 1.7 min (at most 112 atoms, 1 face) to 8.7 min (at most 181 atoms, 5 faces) on 16 vCPUs (AMD EPYC), summing to 19 min.", "r²SCAN relaxation in a fixed cell, 6 runs (cell with vacuum): from 2.0 min (52 atoms, 25 k-points, 4 steps) to 9.3 min (104 atoms, 20 k-points, 5 steps) on 16 vCPUs, summing to 27 min.", "r²SCAN single point, 9 runs: from 49 s (52 atoms, 64 k-points, cell with vacuum) to 10 min (104 atoms, 40 k-points, cell with vacuum) on 16 vCPUs, summing to 45 min.", "Together these used 24 vCPU-hours.", "These runs were for 6 cuts of its faces together."]}}